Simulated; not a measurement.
{"formula": "La6MgZn3", "space_group": "P2_1/m", "property": "Bader charges", "method": {"name": "r²SCAN, with Bader's analysis of the density", "program": "our DFT code", "known_error": "In our tests on over 100 crystals, our DFT code's and VASP's mean charges of an element differed by 0.01 e in the median, and by about 0.3 e at most, in perchlorates, where our DFT code's match a calculation with all the electrons."}, "notes": ["Sites are numbered by element in the order of the structure's list, and are given only where an element's atoms differ by 0.05 e or more.", "A Bader charge is not an oxidation state: in a salt it's usually smaller, and in an alloy it also counts how the atoms share the space.", "Our own script averages the atoms' charges, and gives any maximum of the density on a bond between two like atoms of a non-metal or metalloid to those atoms.", "Electrons between the atoms, as in an electride, count as an atom's unless the density has a maximum there."], "structure": {"cell": {"a": 9.646, "b": 5.331, "c": 11.805, "beta": 107.1}, "sites": [["La", "2e", 0.0317, 0.25, 0.4093], ["La", "2e", 0.2141, 0.25, 0.991], ["La", "2e", 0.3832, 0.25, 0.3497], ["La", "2e", 0.3995, 0.25, 0.6166], ["La", "2e", 0.6844, 0.25, 0.2135], ["La", "2e", 0.8602, 0.25, 0.8196], ["Mg", "2e", 0.5402, 0.25, 0.9132], ["Zn", "2e", 0.125, 0.25, 0.714], ["Zn", "2e", 0.7295, 0.25, 0.5261], ["Zn", "2e", 0.9598, 0.25, 0.1225]], "relaxed_in": "r²SCAN", "starting_structure": "a calculated one from the Alexandria database"}, "values": {"mean_charges_e": {"La": 0.73, "Mg": -0.55, "Zn": -1.29}, "charges_of_unlike_sites_e": {"La1": 1.02, "La2": 0.88, "La3": 0.4, "La4": 0.43, "La5": 0.8, "La6": 0.88, "Zn1": -1.22, "Zn2": -1.32, "Zn3": -1.32}, "mean_basin_volumes_Å3": {"La": 29.1, "Mg": 29.9, "Zn": 28.5}}, "ground_state": {"method": "r²SCAN", "program": "our DFT code", "energy_above_hull_meV_per_atom": 33, "magnetic_order": "none"}, "run_times": {"this_property": ["Our DFT code, r²SCAN single point with Bader charges (20 atoms, 160 k-points): 48 s on 16 vCPUs (Intel Xeon)."]}}